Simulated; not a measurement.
{"formula": "Ba2ScAs2", "space_group": "Ibam", "property": "orbital make-up of the electronic states", "method": {"name": "r²SCAN+rVV10, with Löwdin's projections of the states", "program": "our DFT code", "known_error": "In our tests on 61 crystals, our DFT code and VASP agreed within 0.05 eV on a centre and 1 point on a share nine times in ten, but another choice of orbitals often changes a share by 10 to 60% of itself, and typically moves a centre by 0.1 eV, or by 0.3 for an early metal's d and 0.7 for a metal's p."}, "notes": ["Our DFT code projects the states on free atoms' orbitals, made orthogonal by Löwdin's method, and our own script averages over energy, so counts and shares are approximate.", "A shell's centre is the mean energy of the middle 80% of its filled states, over all its element's atoms, and its marks are the means around their 10% and 90% points. Its count includes its share of the bonds, so a formally empty shell has one too.", "Energies are from the Fermi level, and states are counted down to −17 eV. A shell may have gaps between its marks, so its centre is a mean and needn't be a level. Weight in a distant band can pull a mark far out, and the centre too.", "Densities of states are of both spins, and are converged to about 5%, except beside narrow peaks and in dips. Those at the Fermi level are averaged over about 0.1 eV, so beside a steep edge they take in its tail.", "The rest of the states lies in shells that aren't named, such as most elements' outer s, or in no orbital, as between the atoms. Most metals' empty p shells aren't projected on, so their neighbours' counts and shares take in part of that weight.", "The empty d shell of Ba is projected on for the shares, and not for the counts.", "The d shells of Ba and Sc are wide enough to take in part of the neighbours' states, so their weight in the filled states and at the Fermi level can be too high.", "These states are calculated without spin–orbit coupling, which would split Ba 5p."], "caution": "The crystal's structure or ground state is in some doubt; see the notes after the results.", "structure": {"cell": {"a": 7.226, "b": 13.37, "c": 6.655}, "sites": [["Ba", "8j", 0.1676, 0.353, 0], ["Sc", "4a", 0, 0, 0.25], ["As", "8j", 0.2117, 0.1078, 0]], "relaxed_in": "r²SCAN+rVV10", "starting_structure": "a calculated one from the Alexandria database"}, "values": {"filled_shells": {"Ba 5p": {"electrons_per_atom": 6.0, "centre_eV": -14.65, "lower_mark_eV": -14.9, "upper_mark_eV": -14.3}, "Sc 3d": {"electrons_per_atom": 2.0, "centre_eV": null, "lower_mark_eV": null, "upper_mark_eV": -0.2}, "As 4s": {"electrons_per_atom": 1.7, "centre_eV": -10.85, "lower_mark_eV": -11.5, "upper_mark_eV": -10.7}, "As 4p": {"electrons_per_atom": 4.6, "centre_eV": -2.87, "lower_mark_eV": -3.8, "upper_mark_eV": -2.3}}, "states_at_the_fermi_level_per_eV_per_atom": 0.41, "mean_states_per_eV_per_atom_in_ranges_from_the_fermi_level": {"−1.5 to 0 eV": 0.13, "−0.3 to 0 eV": 0.38, "0 to 0.3 eV": 0.8, "0 to 1.5 eV": 1.0}, "shares_at_the_fermi_level_percent": {"Ba 5d": 52, "Sc 3d": 37, "As 4p": 4, "the rest": 6}, "states_at_the_fermi_level_per_eV_per_atom_of_its_element": {"Ba 5d": 0.54, "Sc 3d": 0.77, "As 4s": 0.002, "As 4p": 0.041}}, "ground_state": {"method": "r²SCAN+rVV10", "program": "our DFT code", "energy_above_hull_meV_per_atom": 35, "magnetic_order": "antiferromagnetic"}, "notes_on_the_results": {"notes": ["Part of Sc 3d lies far down, among the s bands, which pull its lower mark down to −7.0 eV, and can pull its centre too, which comes out at −2.37 eV, so neither is given as a value.", "Within 1.5 eV of the Fermi level the density of states, per eV and atom and averaged over about 0.1 eV, is highest (1.31) at +0.90 eV. Unaveraged, it is under 0.002, as in a gap or a very light band, from about −1.44 to −0.69 eV.", "The remaining notes are on the crystal's structure and ground state.", "DFT often gives a metal weak moments that the real one lacks, so this one's may not be real."]}, "run_times": {"this_property": ["Our DFT code, r²SCAN+rVV10 single point with density of states, 2 runs (20 atoms, 90 k-points, 450-point k-mesh for the density of states, spin-polarised): 1.9 to 2.2 min each on 16 vCPUs (AMD EPYC).", "Of these, the runs added for the analysis of the shells (methods run: r²SCAN+rVV10) used 31 vCPU-minutes.", "Of these, the runs added for the analysis of the Fermi level (methods run: r²SCAN+rVV10) used 35 vCPU-minutes.", "A calculation may also rest on runs that weren't added for it."]}}